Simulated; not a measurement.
{"material": "A free film of polar orthorhombic (Pca2₁) HfO2 with (011) faces, 8 layers of cations thick, at its crystal's own lattice, with 1 × (O replaced by 2 F) on each face of the cell", "series": ["A free film of polar orthorhombic (Pca2₁) HfO2 with (011) faces, 8 layers of cations thick, at its crystal's own lattice, with both faces ended alike. What changes is the ending.", "A free film of HfO2 with faces that come from the fluorite cube's {110}, 8 layers of cations thick, at its crystal's own lattice, with 1 × (O replaced by 2 F) on each face of the cell. What changes is the phase and its face.", "A free film of a compound in the phase polar orthorhombic (Pca2₁) with (011) faces, 8 layers of cations thick, at its crystal's own lattice, with 1 × (O replaced by 2 F) on each face of the cell. What changes is the compound.", "A free film of polar orthorhombic (Pca2₁) HfO2 with (011) faces, 8 layers of cations thick, at its crystal's own lattice, with n × (O replaced by 2 F) on each face of the cell. What changes is the number n."], "method": "Plane-wave PAW DFT in VASP 6.6.1, with static nuclei and a 600 eV cutoff, on a neutral periodic film of Hf16O30F4 with 14 Å of vacuum and a dipole correction. It was cut from the crystal's r²SCAN+rVV10 structure (indexed on a cell of 5.225, 5.015 and 5.038 Å at 90.0°, 90.0° and 90.0°), with a face of 5.225 × 7.108 Å at 90.0°. Energies are on a 2×1 k-mesh that is shifted off Γ. Levels are on a 2×2 one with Γ, which can miss a band's edge, and so are HSE06's energies, as differences from r²SCAN+rVV10's. One-shot HSE06 is HSE06's energy and levels on r²SCAN+rVV10's orbitals, without self-consistency. There is no vibrational energy, substrate or electrode. The learned potential PET-MAD, with an electrostatic term of ours, relaxed 868 arrangements of a face on 1 cut of the crystal, with the inside held, and then 28 whole films. It also relaxed 1 start made from the forms that like films take at another thickness or strain, in a smaller cell or in a like compound. With steps from PET-MAD, r²SCAN+rVV10 relaxed 2 structures, and this is the lowest that keeps the phase. The others ended -0.22 eV from it. No larger cell was searched, and no other phase unless this film or a like one fell into it. Every atom was free, with no symmetry. The other functionals' values are single points on that structure and on its crystal's. By our own marks, a film keeps its phase if at most a twentieth of its middle layers' bonds break, as few are new, and as vectors they lie within 0.35 Å of the crystal's on average. A bond that moves by over 1.2 Å counts as broken.", "known_errors": ["We have no measured energy for this sort of ending.", "The crystals' ionisation energies in HSE06, one-shot or self-consistent, against 9 from photoemission on oxides and GaN: 7% off on average (our mark is 10%), and 3 are too large in size; the changes between them are 71% off (mark 50%), and 24 of 27 go the right way. This missed our marks.", "A search with twice the effort, from another seed, found a lower form, by over 0.02 J/m², in 3 of 34 films with an ending or moved ions that keep their phase. The largest gain was 0.09 J/m², or 8% of their mean surface energy.", "The records give the forms so found, but a film with no such start may have missed as much.", "In PBEsol, Quantum ESPRESSO's energies for each area differ from VASP's by 1.1% on average, in 82 of our bare films.", "On average over the 348 of our bare HfO2 films that had both, one-shot HSE06 differs from self-consistent HSE06 by 0.3% in the energy for each area, +0.05 eV (+0.6%) in the ionisation energy and +0.13 eV (+2.5%) in the gap.", "Another code, our DFT code, with its own PAW files, puts the polar, antipolar and tetragonal crystals' r²SCAN+rVV10 energies over the monoclinic's within 2.1 meV per cation of VASP's, and within 3.5%."], "doubts": ["Some of these results are doubtful; see the notes after them."], "thickness_at_the_crystal's_density_nm": 1.42, "r²SCAN+rVV10_phase": "Of the 81 bonds that its middle has as cut, it has broken 2, and it has made 3 new. As vectors they lie 0.33 Å from the crystal's. The coordination there is 6.4. So it keeps its phase. It is only metastable, as another film that was found lies 0.22 eV a cell (14 meV per cation) lower in r²SCAN+rVV10, at the same lattice. Of the 81 bonds that that one's middle has as cut, it has broken 6, and it has made 3 new. As vectors they lie 0.47 Å from the crystal's. The coordination there is 6.3. So it has left its phase, as it was cut. Of the compound's crystals that we calculated, each turned and strained to fit, the nearest to its middle is tetragonal (P4₂/nmc), with the atoms a root-mean-square 0.37 Å off, and the next is non-polar orthorhombic (Pbcn), at 0.40 Å. That is no close fit.", "energies": {"about": "The film's energy over that of its crystal and the gases, for the area of its two faces, so it's their mean. The cell takes up 4 HF and gives off 2 H2O, as free molecules at 0 K.", "excess_energy_J_per_m2": {"r²SCAN+rVV10": 0.817, "r²SCAN": 0.566, "PBEsol": 0.546, "LDA": 0.684, "one-shot HSE06": 0.472, "spread_as_percent_of_the_main_value": 42}, "the_compound's_usual_phase": "monoclinic (P2₁/c)", "the_film's_energy_over_that_phase's_crystal_and_the_gases_meV_per_cation": {"r²SCAN+rVV10": 281.6, "r²SCAN": 225.7, "PBEsol": 218.2, "LDA": 246.8, "one-shot HSE06": 208.6}, "its_own_crystal's_part_of_that_meV_per_cation": {"r²SCAN+rVV10": 44.8, "r²SCAN": 61.7, "PBEsol": 60.0, "LDA": 48.6, "one-shot HSE06": 71.9}, "coverage": "2.69 × (O replaced by 2 F) per nm²", "energy_of_the_change_from_the_bare_film_eV": {"for": "each (O replaced by 2 F)", "r²SCAN+rVV10": -3.103, "r²SCAN": -3.064, "PBEsol": -2.798, "LDA": -3.003, "one-shot HSE06": -2.918, "methods_agree_on_the_sign": "yes"}}, "r²SCAN+rVV10_stress": {"about": "The film's stress beyond its crystal's, as the mean of its two faces. It's positive where a face would shrink, and x is along the cell's first axis.", "excess_stress_N_per_m": {"xx": -0.48, "yy": 0.94, "xy": -1.91}}, "r²SCAN+rVV10_polarisation": {"the_crystal's_bound_charge_by_formal_charges": "0.91 e on each face of the cell (39 μC/cm²), positive on the bottom", "cations'_mean_shift_against_the_anions_along_x_y_and_the_normal_A": {"in_the_crystal": [0.0, 0.204, -0.203], "in_the_film's_middle": [-0.008, 0.108, -0.065]}, "about_that_shift": "The film's is the crystal's, plus the mean change in each middle cation's offset from the centre of the 8 anions that are its nearest in the unstrained crystal.", "that_shift_in_the_middle_along_the_crystal's_as_percent_of_it": 43}, "levels_eV": {"the_top's_vacuum_over_the_bottom's": {"r²SCAN+rVV10": 1.32, "r²SCAN": 1.32, "PBEsol": 1.18, "LDA": 1.17}, "about_the_edges": "Against the vacuum beside each face. The film's own edges are its last filled and first empty levels, wherever in the film they lie. The crystal's edges are those of the bulk, placed by the mean potential at the middle layers' cations, so they leave out surface states and confinement.", "the_film's_own_edges": {"r²SCAN+rVV10": {"top": {"ionisation_energy": 8.46, "electron_affinity": 4.59}, "bottom": {"ionisation_energy": 7.15, "electron_affinity": 3.27}, "gap": 3.88}, "one-shot HSE06": {"top": {"ionisation_energy": 9.23, "electron_affinity": 4.12}, "bottom": {"ionisation_energy": 7.91, "electron_affinity": 2.8}, "gap": 5.11}}, "the_crystal's_edges": {"r²SCAN+rVV10": {"top": {"ionisation_energy": 8.85, "electron_affinity": 3.85}, "bottom": {"ionisation_energy": 7.54, "electron_affinity": 2.53}, "gap": 5.01}, "one-shot HSE06": {"top": {"ionisation_energy": 9.61, "electron_affinity": 3.34}, "bottom": {"ionisation_energy": 8.29, "electron_affinity": 2.02}, "gap": 6.27}}, "change_in_the_crystal's_ionisation_energy_from_the_bare_film_as_the_faces'_mean": {"r²SCAN+rVV10": 1.85, "one-shot HSE06": 1.84, "methods_agree_on_the_sign": "yes"}}, "r²SCAN+rVV10_structure": {"about": "Coordinations are Hoppe's effective ones, with their weighted bond lengths. An anion's charge is Bader's, with its hydrogens'. A face's anions are those down to 1.2 Å under its outer layer of cations.", "space_group_within_0.05_A": "P1", "its_cut_leaves_two_like_faces": false, "the_crystal": {"coordination": 6.8, "bond_A": 2.131, "bader_charge_e": 2.66, "anions": ["4 O on 3 cations at 2.10 Å, -1.32 e", "4 O on 4 cations at 2.17 Å, -1.34 e"]}, "layers_of_cations_from_the_top": {"coordination": [5.8, 7.1, 6.4, 6.3, 6.5, 6.3, 6.9, 5.7], "bond_A": [2.067, 2.162, 2.112, 2.114, 2.116, 2.111, 2.13, 2.068], "bader_charge_e": [2.65, 2.69, 2.66, 2.67, 2.66, 2.65, 2.67, 2.63]}, "spacings_between_them_A": [1.399, 2.106, 1.695, 1.887, 1.703, 1.964, 1.468], "their_changes_from_the_crystal's_percent": [-21.3, 18.5, -4.6, 6.2, -4.2, 10.5, -17.4], "each_face's_anions_and_any_foreign_ones_inside": {"top": ["1 F on 1 cation at 1.90 Å, -0.69 e", "1 F on 2 cations at 2.16 Å, -0.77 e", "4 O on 3 cations at 2.10 Å, -1.30 e"], "bottom": ["1 F on 1 cation at 1.91 Å, -0.70 e", "1 F on 2 cations at 2.16 Å, -0.79 e", "3 O on 3 cations at 2.10 Å, -1.29 e"]}, "cell_A": [[5.225, 0.0, 0.0], [0.0, 7.108, 0.0], [0.0, 0.0, 30.3]], "fractional_positions": {"F": "0.4256 0.1991 0.7688; 0.1335 0.8698 0.7171; 0.7083 0.6247 0.3003; 0.0033 0.9344 0.2312", "Hf": "0.4666 0.2455 0.7073; 0.4489 0.7066 0.6959; 0.9246 0.9587 0.6577; 0.9756 0.4466 0.6532; 0.4692 0.6822 0.5874; 0.5494 0.2062 0.5845; 0.0577 0.9771 0.5326; 0.9747 0.4637 0.5274; 0.4873 0.2322 0.4695; 0.5552 0.7306 0.4660; 0.0511 0.4961 0.4155; 0.9824 0.9812 0.4076; 0.4808 0.7527 0.3513; 0.5622 0.2230 0.3422; 0.0556 0.4603 0.3056; 0.0514 0.0112 0.2909", "O": "0.7033 0.4787 0.7060; 0.2202 0.4779 0.7056; 0.6318 0.9609 0.7041; 0.1694 0.1775 0.6648; 0.6966 0.2181 0.6487; 0.6985 0.7075 0.6433; 0.1941 0.7313 0.6431; 0.3088 0.4279 0.6029; 0.8612 0.9960 0.5904; 0.8073 0.4464 0.5871; 0.3645 0.9631 0.5796; 0.1604 0.6983 0.5414; 0.2395 0.2433 0.5286; 0.6631 0.6728 0.5283; 0.7407 0.2004 0.5230; 0.3713 0.9628 0.4826; 0.8880 0.9024 0.4700; 0.3048 0.4986 0.4689; 0.7934 0.4587 0.4645; 0.1583 0.2182 0.4263; 0.6475 0.1414 0.4100; 0.2511 0.7505 0.4084; 0.7468 0.7122 0.4028; 0.8693 0.3949 0.3607; 0.3446 0.4672 0.3571; 0.2795 0.0095 0.3515; 0.7776 0.9583 0.3398; 0.2001 0.7287 0.3010; 0.2907 0.2424 0.2891; 0.8045 0.2414 0.2879"}}, "notes_on_the_results": {"doubts": ["By formal charges, the crystal's polarisation and any moved ions leave over 11 μC/cm² on each face. So its energy and stress include those of the field and the changed polarisation throughout it, and aren't its faces' own.", "The bare film that its change counts from is only metastable, 0.36 J/m² over one that has left the phase, in r²SCAN+rVV10.", "No barrier towards the lower film was calculated, so this one may only rest on a shoulder on the way there."]}, "run_times": ["a crystal's r²SCAN+rVV10 relaxation in VASP, with steps from PET-MAD, 6 runs (12 atoms): 264 to 519 s each on 8 vCPUs (AMD EPYC).", "a search of the faces with the learned potential PET-MAD, 5 runs (48 to 50 atoms): 272 to 435 s each on 16 vCPUs (AMD EPYC, Intel Xeon).", "a film's r²SCAN+rVV10 relaxation in VASP, with steps from PET-MAD, 10 runs (48 to 50 atoms): 520 to 2,194 s each on 16 vCPUs (AMD EPYC, Intel Xeon).", "relaxations with the learned potential PET-MAD, 3 runs (48 to 50 atoms): 54 to 75 s each on 8 vCPUs (AMD EPYC).", "a film's single points in VASP, in r²SCAN+rVV10, r²SCAN, PBEsol and the LDA, with Bader's charges by critic2, 2 runs (48 to 50 atoms): 493 to 600 s each on 16 vCPUs (Intel Xeon).", "a film's one-shot HSE06 single point in VASP, after one in r²SCAN+rVV10, 2 runs (48 to 50 atoms): 608 to 622 s each on 16 vCPUs (AMD EPYC, Intel Xeon).", "a crystal's single points in VASP, in r²SCAN+rVV10, r²SCAN, PBEsol and the LDA, with Bader's charges by critic2, 2 runs (12 atoms): 138 to 257 s each on 8 vCPUs (AMD EPYC, Intel Xeon).", "a crystal's one-shot HSE06 single point in VASP, after one in r²SCAN+rVV10, 3 runs (12 atoms): 124 to 135 s each on 8 vCPUs (AMD EPYC, Intel Xeon).", "a crystal's r²SCAN+rVV10 relaxation in VASP, with steps from PET-MAD, 3 runs (12 to 24 atoms): 415 to 482 s each on 16 vCPUs (AMD EPYC).", "a crystal's single points in VASP, in r²SCAN+rVV10, r²SCAN, PBEsol and the LDA, with Bader's charges by critic2 (12 atoms): 176 s on 16 vCPUs (AMD EPYC).", "a film's HSE06 single point in VASP, after one in r²SCAN+rVV10 (48 atoms): 4,595 s on 32 vCPUs (AMD EPYC).", "a crystal's HSE06 single point in VASP, after one in r²SCAN+rVV10 (12 atoms): 711 s on 32 vCPUs (AMD EPYC).", "a molecule's r²SCAN+rVV10 relaxation in VASP, and its single points in the other functionals, 2 runs (2 to 3 atoms): 457 to 496 s each on 16 vCPUs (AMD EPYC)."]}